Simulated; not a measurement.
{"formula": "BaRhIrZn", "space_group": "R3m", "property": "electric field gradients and quadrupole couplings", "method": {"name": "r²SCAN", "program": "dft", "known_error": "These runs use the DFT code's usual PAW data, as the ground state did."}, "notes": ["The gradients are for atoms at rest. Vzz is the tensor's principal value of largest size. A coupling is the size of eQVzz/h, for the isotope's tabulated quadrupole moment Q (Stone, IAEA, INDC(NDS)-0833, 2021).", "Spin–orbit coupling is left out, which can move the gradients at and beside Ir. In our tests it moved some heavy elements' by next to nothing, and Bi's in Bi₂Se₃ by over half.", "The gradients are those of the magnetic state, whose order, uneven filling of the orbitals or slight distortion can give a site a gradient or an asymmetry that the structure's symmetry forbids. Where it makes a site's atoms differ, the largest is given. An NQR line leaves out the hyperfine field of that order, which would split it.", "The remaining notes are on the crystal's structure and ground state.", "The magnetic orders were compared without spin–orbit coupling, which is strong on Rh, and can change which is lowest."], "caution": "Some of these results are doubtful; see the notes after them.", "structure": {"cell": {"a": 4.403, "c": 16.685}, "sites": [["Ba", "3a", 0, 0, 0], ["Rh", "3a", 0, 0, 0.1843], ["Ir", "3a", 0, 0, 0.5086], ["Zn", "3a", 0, 0, 0.8153]], "relaxed_in": "r²SCAN", "starting_structure": "a calculated one from the Alexandria database"}, "values": {"sites": {"Ba": {"Vzz_1e21_V_per_m2": -17.5, "asymmetry": 0.0, "isotope": "137Ba", "quadrupole_coupling_size_MHz": 99.6, "highest_NQR_line_MHz": 49.8}, "Rh": {"Vzz_1e21_V_per_m2": 0.37, "asymmetry": 0.0}, "Ir": {"Vzz_1e21_V_per_m2": 14.8, "asymmetry": 0.0, "Vzz_axis": "along c", "isotope": "191Ir", "quadrupole_coupling_size_MHz": 292, "highest_NQR_line_MHz": 146}, "Zn": {"Vzz_1e21_V_per_m2": 12.1, "asymmetry": 0.0, "isotope": "67Zn", "quadrupole_coupling_size_MHz": 35.6, "highest_NQR_line_MHz": 10.7}}}, "ground_state": {"method": "r²SCAN", "program": "dft", "energy_above_hull_meV_per_atom": 86, "magnetic_order": "ferromagnetic", "kind_of_order_is_decided_in_this_method": false}, "notes_on_the_results": {"notes": ["By Löwdin's projections in the DFT code, Ir's d orbitals hold 8.18 electrons, and dxy + dx²−y² − (dxz + dyz)/2 − dz² is −0.33, with z along the axis of Vzz. These counts move charge from anions to cations, so they compare only between sites with like neighbours, and to about 0.03 electron. A positive imbalance makes Vzz more positive, but uneven p orbitals, which aren't counted, often outweigh it.", "The gradient at Ir is less sure than the known error says.", "At Ba, Rh and Zn, a coarser mesh of k-points may change the gradient by up to a quarter, or by 0.04 × 10²¹ V/m² where it is small.", "The remaining notes are on the crystal's structure and ground state.", "The magnetic order is undecided, since the lowest states are too close to rank with confidence. DFT often gives a metal weak moments that the real one lacks, so this one's may not be real."]}, "run_times": {"this_property": ["r²SCAN single point with electric field gradients (4 atoms, 12,800 k-points, spin-polarised): 2.8 min on 16 vCPUs (Intel Xeon).", "r²SCAN single point with electric field gradients on a coarser k-mesh as a check (4 atoms, 5,324 k-points, spin-polarised): 4.7 min on 4 vCPUs (Intel Xeon).", "r²SCAN single point (4 atoms, 2,704 k-points, spin-polarised): 66 s on 16 vCPUs (Intel Xeon).", "Together these used 82 vCPU-minutes."]}}